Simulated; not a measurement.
{"formula": "Fe6NiIr", "space_group": "Cmmm", "property": "Mössbauer parameters", "of": {"nucleus": "193Ir"}, "method": {"name": "r²SCAN", "program": "dft", "known_error": "These runs use the DFT code's usual PAW data, as the ground state did."}, "notes": ["The hyperfine field rests on the calculated magnetic order, leaves out its orbital and dipolar parts, which can be as large, and isn't given as a value. It has hardly been tested at this nucleus, and may be several times off.", "Spin–orbit coupling is left out, which can move the gradients at and beside Ir. In our tests it moved some heavy elements' by next to nothing, and Bi's in Bi₂Se₃ by over half.", "The gradients are those of the magnetic state, whose order, uneven filling of the orbitals or slight distortion can give a site a gradient or an asymmetry that the structure's symmetry forbids.", "The remaining notes are on the crystal's structure and ground state.", "r²SCAN puts the magnetic metals Cr, Fe and Co too low in energy beside many of their compounds, so one that has been made can seem unstable, most of all where that element is among its competing phases.", "The magnetic orders were compared without spin–orbit coupling, which is strong on Ir, and can change which is lowest.", "r²SCAN can give a metal moments that are too large, or that the real one lacks, and can choose the wrong order."], "values": {"sites": {"Ir": {"isomer_shift_mm_per_s": 1.05, "quadrupole_splitting_mm_per_s": 1.84, "Vzz_1e21_V_per_m2": 11.8, "asymmetry": 0.28, "Vzz_axis": "along a", "contact_hyperfine_field_T": null}}}, "structure": {"cell": {"a": 5.753, "b": 8.255, "c": 4.113}, "sites": [["Fe", "4e", 0.25, 0.25, 0], ["Fe", "4h", 0.2433, 0, 0.5], ["Fe", "4j", 0, 0.2495, 0.5], ["Ni", "2a", 0, 0, 0], ["Ir", "2b", 0.5, 0, 0]], "relaxed_in": "r²SCAN", "starting_structure": "a calculated one from the Alexandria database"}, "ground_state": {"method": "r²SCAN", "program": "dft", "energy_above_hull_meV_per_atom": 21, "magnetic_order": "ferromagnetic"}, "notes_on_the_results": {"notes": ["The parameters are for atoms at rest. Velocities are for the γ ray of 73 keV. The splitting has the sign of eQVzz, for the ground level's tabulated quadrupole moment Q of +751 mb (Stone, IAEA, INDC(NDS)-0833, 2021).", "At Ir the calculation gives a contact hyperfine field of −135.9 T, counted as positive along the crystal's net spin moment.", "By Löwdin's projections in the DFT code, Ir's d orbitals hold 8.17 electrons, and dxy + dx²−y² − (dxz + dyz)/2 − dz² is +0.02, with z along the axis of Vzz. These counts move charge from anions to cations, so they compare only between sites with like neighbours, and to about 0.03 electron. A positive imbalance makes Vzz more positive, but uneven p orbitals, which aren't counted, often outweigh it.", "The isomer shift is against Ir metal, from the density at the nucleus by a straight line that is fitted to the measured shifts of 7 sites. So few sites make the known error itself unsure, and five of them are complex ions, which we calculated in salts of our own choice."]}, "run_times": {"this_property": ["r²SCAN single point with electric field gradients (8 atoms, 3,920 k-points, spin-polarised): 69 s on 16 vCPUs (Intel Xeon).", "r²SCAN single point with electric field gradients on a coarser k-mesh as a check (8 atoms, 1,936 k-points, spin-polarised): 51 s on 16 vCPUs (Intel Xeon).", "r²SCAN single point (8 atoms, 864 k-points, spin-polarised): 35 s on 16 vCPUs (AMD EPYC).", "Together these used 41 vCPU-minutes."]}}